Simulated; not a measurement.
{"formula": "Li2PaPuSe4", "space_group": "P2/m", "property": "Bader charges", "method": {"name": "r²SCAN, with Bader's analysis of the density", "program": "our DFT code", "known_error": "In our tests on over 100 crystals, our DFT code's and VASP's mean charges of an element differed by 0.01 e in the median, and by about 0.3 e at most, in perchlorates, where our DFT code's match a calculation with all the electrons."}, "notes": ["A Bader charge is not an oxidation state: in a salt it's usually smaller, and in an alloy it also counts how the atoms share the space.", "Our own script averages the atoms' charges, and gives any maximum of the density on a bond between two like atoms of a non-metal or metalloid to those atoms.", "Electrons between the atoms, as in an electride, count as an atom's unless the density has a maximum there.", "The values leave out spin–orbit coupling.", "The remaining notes are on the crystal's structure and ground state.", "Few compounds of Pa have been made, so a missing competing phase is likelier than usual.", "A partly filled 5f shell has several states in r²SCAN, and a calculation can end in one that is up to 0.1 eV per atom above the lowest, with another gap and another ranking of the magnetic orders.", "The ground state's moments on protactinium and plutonium are the spins alone, without the orbital moments that spin–orbit coupling brings. The real moments on protactinium and plutonium, and their order, may be quite different, or they may vanish.", "r²SCAN puts the filled 5f levels of protactinium and plutonium too high and the empty ones too low, which can close a gap, and then makes its magnetic order unreliable.", "r²SCAN can give a metal moments that are too large, or that the real one lacks, and can choose the wrong order."], "caution": "The crystal's structure or ground state is in some doubt; see the notes after the results.", "values": {"mean_charges_e": {"Li": 0.91, "Pa": 1.96, "Pu": 1.58, "Se": -1.34}, "mean_basin_volumes_Å3": {"Li": 4.1, "Pa": 22.0, "Pu": 21.8, "Se": 35.2}}, "structure": {"cell": {"a": 6.993, "b": 4.102, "c": 7.138, "beta": 109.67}, "sites": [["Li", "1a", 0, 0, 0], ["Li", "1f", 0, 0.5, 0.5], ["Pa", "1e", 0.5, 0.5, 0], ["Pu", "1g", 0.5, 0, 0.5], ["Se", "2m", 0.2415, 0, 0.7525], ["Se", "2n", 0.2409, 0.5, 0.2405]], "relaxed_in": "r²SCAN", "starting_structure": "a calculated one from the Alexandria database"}, "ground_state": {"method": "r²SCAN", "program": "our DFT code", "energy_above_hull_meV_per_atom": 26, "magnetic_order": "ferromagnetic", "kind_of_order_is_decided_in_this_method": false}, "notes_on_the_results": {"notes": ["The remaining notes are on the crystal's structure and ground state.", "The magnetic order is undecided, since the lowest states are too close to rank with confidence."]}, "run_times": {"this_property": ["Our DFT code, r²SCAN single point with Bader charges (8 atoms, 504 k-points, spin-polarised): 2.1 min on 16 vCPUs (Intel Xeon)."]}}